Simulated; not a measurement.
{"formula": "Co4Rh", "space_group": "I4/m", "property": "magnetic ground state among collinear orders", "method": {"name": "r²SCAN", "program": "dft", "known_error": "On metals of V to Ni other than oxides and halides in our tests, it told rightly whether a magnet has a net moment or is an antiferromagnet in 82 of 96, made strong magnets' net moments 14% too large on average, and gave moments to 13 of 22 that have no magnetic order. Its competing phases and elements may have used any of our builds. Put on one zero, their energies agreed within 0.13 meV per atom in nine of ten, but about one magnetic run in fifty ended in another state."}, "notes": ["The moments are spins alone, and a site's is that within a sphere whose radius is about 0.4 of its atom's shortest bond.", "Moments that are too large can reverse the polarisation's sign, as they do in iron.", "In our tests r²SCAN made most magnetic metals' net moments too large, a few by over half. A weak moment can be several times too large, and even a large one may not be real."], "caution": "Some of these results are doubtful; see the notes after them.", "values": {"magnetic_order": "ferromagnetic", "kind_of_order_is_decided_in_this_method": true, "net_moment_μB_per_formula_unit": 8.92, "magnetisation_T": 1.77, "site_moments_μB": {"Co": 2.12, "Rh": 0.91}, "spin_polarisation_at_fermi_level_percent": -67, "list_of_orders": [{"order": "parallel spins", "energy_meV_per_magnetic_atom": 0}, {"order": "spins opposed in 1/4 of the Co–Co pairs at 2.42 Å and half at 2.79 Å (0.5 μB on Rh)", "energy_meV_per_magnetic_atom": 215}, {"order": "spins opposed in 1/3 of the Co–Co pairs at 2.42 Å and none at 2.79 Å (no moment on Rh)", "energy_meV_per_magnetic_atom": 240}, {"order": "spins opposed in half of the Co–Co pairs at 2.42 Å and half at 2.79 Å (no moment on Rh)", "energy_meV_per_magnetic_atom": 332}, {"order": "spins opposed in all of the Co–Co pairs at 2.42 Å and none at 2.79 Å (1.7 μB on Co and 0.7 μB on Rh)", "energy_meV_per_magnetic_atom": 530}]}, "structure": {"cell": {"a": 6.45, "c": 2.816}, "sites": [["Co", "8h", 0.1857, 0.3884, 0], ["Rh", "2a", 0, 0, 0]], "relaxed_in": "r²SCAN", "starting_structure": "a calculated one from the Alexandria database"}, "ground_state": {"method": "r²SCAN", "program": "dft", "energy_above_hull_meV_per_atom": 0}, "notes_on_the_results": {"notes": ["By their coarse meshes of k-points, the list's energies can be several meV off.", "The polarisation is averaged over about 0.1 eV, and is negative since it favours the minority spin.", "This is the lowest state found from 11 collinear starts. The list's distances and energies, per Co, are from rougher runs with fewer k-points, on the structure relaxed from parallel spins. With the two compared states relaxed and with the full k-points, the best other state (spins opposed in 1/3 of the pairs at 2.42 Å and none at 2.79 Å) lies 198 meV per Co higher. The list leaves out further states, from +354 up.", "The ground state leaves out spin–orbit coupling, which is strong on Rh, and can change or remove the moments, and with them the order and any gap."]}}